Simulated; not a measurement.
{"formula": "Ti4FeIr3", "space_group": "I4/mmm", "property": "Mössbauer parameters", "of": {"nucleus": "193Ir"}, "method": {"name": "r²SCAN", "program": "dft", "known_error": "These runs use the DFT code's usual PAW data, as the ground state did."}, "notes": ["The hyperfine field rests on the calculated magnetic order, leaves out its orbital and dipolar parts, which can be as large, and isn't given as a value. It has hardly been tested at this nucleus, and may be several times off.", "Spin–orbit coupling is left out, which can move the gradients at and beside Ir. In our tests it moved some heavy elements' by next to nothing, and Bi's in Bi₂Se₃ by over half.", "The gradients are those of the magnetic state, whose order, uneven filling of the orbitals or slight distortion can give a site a gradient or an asymmetry that the structure's symmetry forbids.", "Where the asymmetry is near 1, the signs and Vzz's axis say little.", "The remaining notes are on the crystal's structure and ground state.", "r²SCAN puts the magnetic metals Cr, Fe and Co too low in energy beside many of their compounds, so one that has been made can seem unstable, most of all where that element is among its competing phases.", "r²SCAN can give a metal moments that are too large, or that the real one lacks, and can choose the wrong order."], "caution": "The crystal's structure or ground state is in some doubt; see the notes after the results.", "structure": {"cell": {"a": 4.352, "c": 12.334}, "sites": [["Ti", "8g", 0, 0.5, 0.1218], ["Fe", "2a", 0, 0, 0], ["Ir", "2b", 0, 0, 0.5], ["Ir", "4e", 0, 0, 0.2491]], "relaxed_in": "r²SCAN", "starting_structure": "a calculated one from the Alexandria database"}, "values": {"sites": {"Ir1": {"isomer_shift_mm_per_s": 2.2, "quadrupole_splitting_mm_per_s": 2.87, "Vzz_1e21_V_per_m2": 18.5, "asymmetry": 0.18, "Vzz_axis": "along c", "contact_hyperfine_field_T": null}, "Ir2": {"isomer_shift_mm_per_s": 1.41, "quadrupole_splitting_mm_per_s": -1.21, "Vzz_1e21_V_per_m2": -6.88, "asymmetry": 0.96, "Vzz_axis": "along c", "contact_hyperfine_field_T": null}}, "mean_isomer_shift_mm_per_s": 1.68}, "ground_state": {"method": "r²SCAN", "program": "dft", "energy_above_hull_meV_per_atom": 22, "magnetic_order": "antiferromagnetic", "kind_of_order_is_decided_in_this_method": false}, "notes_on_the_results": {"notes": ["The parameters are for atoms at rest. Velocities are for the γ ray of 73 keV. The splitting has the sign of eQVzz, for the ground level's tabulated quadrupole moment Q of +751 mb (Stone, IAEA, INDC(NDS)-0833, 2021). A site's number counts its element's sites in the structure's order.", "At Ir1 the calculation gives a contact hyperfine field of size 30.8 T.", "At Ir2 the calculation gives a contact hyperfine field of size 23.6 to 25.2 T.", "By Löwdin's projections in the DFT code, Ir1's d orbitals hold 7.93 electrons, and dxy + dx²−y² − (dxz + dyz)/2 − dz² is +0.02, with z along the axis of Vzz; Ir2's d orbitals hold 8.02 electrons, and dxy + dx²−y² − (dxz + dyz)/2 − dz² is +0.01, with z along the axis of Vzz. These counts move charge from anions to cations, so they compare only between sites with like neighbours, and to about 0.03 electron. A positive imbalance makes Vzz more positive, but uneven p orbitals, which aren't counted, often outweigh it.", "The isomer shift is against Ir metal, from the density at the nucleus by a straight line that is fitted to the measured shifts of 7 sites. So few sites make the known error itself unsure, and five of them are complex ions, which we calculated in salts of our own choice.", "The remaining notes are on the crystal's structure and ground state.", "The magnetic order is undecided, since the lowest states are too close to rank with confidence.", "In its magnetic order, a distortion strains the crystal by up to 1.7%, which is averaged out in the structure that is given."]}, "run_times": {"this_property": ["r²SCAN single point with electric field gradients (32 atoms, 224 k-points, spin-polarised): 5.5 min on 16 vCPUs (Intel Xeon).", "r²SCAN single point with electric field gradients on a coarser k-mesh as a check (32 atoms, 120 k-points, spin-polarised): 80 s on 16 vCPUs (Intel Xeon).", "r²SCAN single point (32 atoms, 256 k-points, spin-polarised): 4.4 min on 16 vCPUs (AMD EPYC).", "Together these used 3.0 vCPU-hours."]}}